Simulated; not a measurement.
{"formula": "BaPd4CuSb2", "space_group": "R-3m", "property": "Mössbauer parameters", "of": {"nucleus": "121Sb"}, "method": {"name": "r²SCAN", "program": "dft", "known_error": "In our tests its isomer shifts missed 16 measured ones by 0.5 mm/s on average, and its quadrupole couplings missed 83 measured ones of various elements, three of them Sb's, by 10% in the median."}, "notes": ["The parameters are for atoms at rest. Velocities are for the γ ray of 37.13 keV. The coupling is eQVzz, for the ground level's tabulated quadrupole moment Q of −543 mb (Stone, IAEA, INDC(NDS)-0833, 2021).", "The isomer shift is against InSb, from the density at the nucleus by a straight line that is fitted to the measured shifts of 16 sites. In our tests that line put InSb itself at +0.47 mm/s, and not at zero. How well it ranks similar crystals hasn't been tested.", "Spin–orbit coupling is left out, which can move the gradients at and beside Sb. In our tests it moved some heavy elements' by next to nothing, and Bi's in Bi₂Se₃ by over half."], "caution": "Some of these results are doubtful; see the notes after them.", "structure": {"cell": {"a": 4.471, "c": 28.703}, "sites": [["Ba", "3a", 0, 0, 0], ["Pd", "6c", 0, 0, 0.141], ["Pd", "6c", 0, 0, 0.413], ["Cu", "3b", 0, 0, 0.5], ["Sb", "6c", 0, 0, 0.2372]], "relaxed_in": "r²SCAN", "starting_structure": "a calculated one from the Alexandria database"}, "values": {"sites": {"Sb": {"isomer_shift_mm_per_s": 1.56, "quadrupole_coupling_mm_per_s": 1.28, "Vzz_1e21_V_per_m2": -2.92, "asymmetry": 0, "Vzz_axis": "along c (towards a neighbouring Pd)"}}}, "ground_state": {"method": "r²SCAN", "program": "dft", "energy_above_hull_meV_per_atom": 101, "magnetic_order": "none"}, "notes_on_the_results": {"notes": ["At Sb, a coarser mesh of k-points changes the quadrupole coupling by 0.07 mm/s.", "By Löwdin's projections, Sb's valence shell holds 1.54 s and 3.52 p electrons, of which the p orbital along the axis of Vzz holds 1.22 electrons, and the two across it 1.15 each on average. These counts move charge from anions to cations, so they compare only between sites with like neighbours, and to about 0.03 electron. In our tests an imbalance of under 0.2 electron followed the gradient poorly. In a few test crystals an s electron was worth about −19 mm/s of shift, and a p electron +1."]}, "run_times": {"this_property": ["r²SCAN single point with electric field gradients, 2 runs (8 atoms): 11 s (1,372 k-points) and 12 s (2,700 k-points) on 16 vCPUs (AMD EPYC).", "r²SCAN single point (8 atoms, 675 k-points): 38 s on 4 vCPUs (Intel Xeon).", "Together these used 8.7 vCPU-minutes."]}}